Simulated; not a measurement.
{"formula": "Ba3SiS5", "space_group": "Pnma", "property": "refractive index and optical absorption", "method": {"name": "r²SCAN+rVV10 by independent particles, moved to HSE06's gap, without excitons, local fields, phonons or spin–orbit coupling", "program": "dft", "known_error": "In our tests on 54 crystals with direct gaps over 1.2 eV, it missed the refractive index measured below the gap by 3% on average, while Abbe numbers were about a quarter too high, and absorption near the edge was often only half the measured."}, "notes": ["The onsets share the error of HSE06's gap. In our tests on 150 semiconductors to which it gave 1 to 4 eV, HSE06 missed the measured gap by 0.3 eV on average, and was up to about 1 eV too narrow in ionic ones.", "The remaining notes are on the crystal's structure and ground state.", "The gap in r²SCAN+rVV10 is typically 20 to 30% too narrow, by our tests."], "values": {"refractive_index_at_long_wavelengths": 2.2, "electronic_permittivity": 4.85, "refractive_index_at_589_nm": 2.29, "refractive_index_at_589_nm_by_polarisation": {"along a": 2.29, "along b": 2.3, "along c": 2.27}, "birefringence_at_long_wavelengths": 0.032, "birefringence_at_589_nm": 0.034, "abbe_number": 20, "onset_of_direct_absorption_at_1_per_μm_eV": 4.02, "onset_above_band_gap_eV": 0.2, "onset_of_direct_absorption_at_10_per_μm_eV": 4.34, "direct_absorption_at_589_nm_per_μm": 0, "efficiency_of_an_ideal_solar_cell_0.5_μm_thick_by_direct_absorption_percent": 0.1}, "structure": {"cell": {"a": 11.941, "b": 9.478, "c": 8.545}, "sites": [["Ba", "4c", 0.0225, 0.25, 0.1128], ["Ba", "8d", 0.1815, 0.0193, 0.5763], ["Si", "4c", 0.4024, 0.25, 0.8062], ["S", "4c", 0.2266, 0.25, 0.8497], ["S", "4c", 0.2664, 0.25, 0.3178], ["S", "4c", 0.4946, 0.25, 0.0161], ["S", "8d", 0.0554, 0.5644, 0.1851]], "relaxed_in": "r²SCAN+rVV10", "starting_structure": "a measured one from the Crystallography Open Database"}, "ground_state": {"method": "r²SCAN+rVV10", "program": "dft", "energy_above_hull_meV_per_atom": 0, "magnetic_order": "none"}, "notes_on_the_results": {"notes": ["Every transition is moved up by 0.60 eV, which makes the least direct gap 3.82 eV, as in HSE06. That is also its band gap.", "The transition across r²SCAN+rVV10's least direct gap, at Γ, is weak: its Kane energy 2|p|²/m is 0.21 eV, as a mean over polarisations (0.06 along a, 0.00 along b and 0.59 along c). That is summed over the 2 transitions within about 0.03 eV of the lowest. The first transition at that point whose mean Kane energy is 1 eV or more lies 0.31 eV higher.", "Some polarisation reaches 1 per μm at 3.94 eV, and at 4.07 eV all of them do, a spread of 0.13 eV. By axis, it is first reached at 4.03 eV along a, 4.07 eV along b and 3.94 eV along c.", "Up to 11 eV, the mean ε₂, smoothed, has a peak of 7.7 at 6.7 eV."]}, "run_times": {"this_property": ["HSE06 single point (36 atoms, 8 k-points): 20 s on 32 vCPUs (AMD EPYC).", "r²SCAN+rVV10 single point with independent-particle optics, 2 runs (36 atoms, 24 k-points): 36 s (1 k-point for the optics, 134 empty bands) and 17 min (233 empty bands) on 16 vCPUs (AMD EPYC).", "Together these used 4.7 vCPU-hours."]}}